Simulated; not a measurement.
{"formula": "AgHf4Te8", "space_group": "F-43m", "property": "orbital make-up of the electronic states", "method": {"name": "r²SCAN+rVV10, with Löwdin's projections of the states", "program": "our DFT code", "known_error": "In our tests on 61 crystals, our DFT code and VASP agreed within 0.05 eV on a centre and 1 point on a share nine times in ten, but another choice of orbitals often changes a share by 10 to 60% of itself, and typically moves a centre by 0.1 eV, or by 0.3 for an early metal's d and 0.7 for a metal's p."}, "notes": ["Our DFT code projects the states on free atoms' orbitals, made orthogonal by Löwdin's method, and our own script averages over energy, so counts and shares are approximate.", "A shell's centre is the mean energy of the middle 80% of its filled states, over all its element's atoms, and its marks are the means around their 10% and 90% points. Its count includes its share of the bonds, so a formally empty shell has one too.", "Energies are from the Fermi level, and states are counted down to −12 eV, or −17 for Hf 5d, Te 5s and Te 5p. A shell may have gaps between its marks, so its centre is a mean and needn't be a level. Weight in a distant band can pull a mark far out, and the centre too.", "Densities of states are of both spins, and are converged to about 5%, except beside narrow peaks and in dips. Those at the Fermi level are averaged over about 0.1 eV, so beside a steep edge they take in its tail.", "The rest of the states lies in shells that aren't named, such as most elements' outer s, or in no orbital, as between the atoms. Most metals' empty p shells aren't projected on, so their neighbours' counts and shares take in part of that weight.", "These states are calculated without spin–orbit coupling, which would split Hf 5d and Te 5p."], "structure": {"cell": {"a": 11.683}, "sites": [["Ag", "4a", 0, 0, 0], ["Hf", "16e", 0.381, 0.381, 0.381], ["Te", "16e", 0.1325, 0.1325, 0.1325], ["Te", "16e", 0.6271, 0.6271, 0.6271]], "relaxed_in": "r²SCAN+rVV10", "starting_structure": "a calculated one from the Alexandria database"}, "values": {"filled_shells": {"Ag 4d": {"electrons_per_atom": 9.9, "centre_eV": -4.9, "lower_mark_eV": -5.7, "upper_mark_eV": -2.9}, "Hf 5d": {"electrons_per_atom": 2.8, "centre_eV": null, "lower_mark_eV": null, "upper_mark_eV": -1.2}, "Te 5s": {"electrons_per_atom": 1.8, "centre_eV": -11.76, "lower_mark_eV": -12.5, "upper_mark_eV": -9.1}, "Te 5p": {"electrons_per_atom": 4.5, "centre_eV": -3.34, "lower_mark_eV": -5.3, "upper_mark_eV": -1.7}}, "states_at_the_fermi_level_per_eV_per_atom": 0.35, "mean_states_per_eV_per_atom_in_ranges_from_the_fermi_level": {"−1.5 to 0 eV": 0.21, "−0.3 to 0 eV": 0.23, "0 to 0.3 eV": 0.61, "0 to 1.5 eV": 0.56}, "shares_at_the_fermi_level_percent": {"Hf 5d": 78, "Te 5p": 13, "Te 5s": 1, "the rest": 7}, "states_at_the_fermi_level_per_eV_per_atom_of_its_element": {"Ag 4d": 0.013, "Hf 5d": 0.89, "Te 5s": 0.005, "Te 5p": 0.077}}, "ground_state": {"method": "r²SCAN+rVV10", "program": "our DFT code", "energy_above_hull_meV_per_atom": 67, "magnetic_order": "none"}, "notes_on_the_results": {"notes": ["Part of Hf 5d lies far down, among the s bands, which pull its lower mark down to −9.1 eV, and can pull its centre too, which comes out at −3.54 eV, so neither is given as a value.", "Within 1.5 eV of the Fermi level the density of states, per eV and atom and averaged over about 0.1 eV, is highest (0.91) at +0.95 eV. It stays above half of that from +0.08 to +1.23 eV. Within 1.5 eV of the Fermi level it is lowest (0.024) at −0.50 eV."]}, "run_times": {"this_property": ["Our DFT code, r²SCAN+rVV10 single point with density of states (13 atoms, 6×6×6 k-mesh, 10×10×10 k-mesh for the density of states): 60 s on 16 vCPUs (Intel Xeon)."]}}